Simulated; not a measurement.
{"formula": "Cs4Mn3Cl10", "space_group": "I4/mmm", "property": "refractive index and optical absorption", "method": {"name": "r²SCAN+U+rVV10 by independent particles, moved to HSE06's gap, without excitons, local fields, phonons or spin–orbit coupling", "program": "dft", "known_error": "We have no test on magnets, and in our tests on 54 other crystals with direct gaps over 1.2 eV, it missed the refractive index measured below the gap by 3% on average."}, "notes": ["In a magnet one shift for all transitions is crude, and those within an ion's own shell, which colour many such crystals, are missing.", "The onsets share the error of HSE06's gap. We have no test on such salts of divalent manganese, and in our tests on ten ionic halides without moments, to which it gave 4 to 6 eV, HSE06 was 1.1 to 2.6 eV narrower than the measured band gap.", "The remaining notes are on the crystal's structure and ground state.", "In our tests on five chlorides and bromides, the gap in r²SCAN with a U was up to 1.5 eV too narrow.", "r²SCAN+U+rVV10 can choose the wrong magnetic order, or give one to a crystal that really has none."], "values": {"refractive_index_at_long_wavelengths": 1.75, "electronic_permittivity": 3.06, "refractive_index_at_589_nm": 1.78, "refractive_index_at_589_nm_by_polarisation": {"across c": 1.78, "along c": 1.77}, "birefringence_at_long_wavelengths": 0.001, "birefringence_at_589_nm": 0.001, "abbe_number": 41, "onset_of_direct_absorption_at_1_per_μm_eV": 5.68, "onset_above_band_gap_eV": 0.31, "onset_of_direct_absorption_at_10_per_μm_eV": 5.78, "direct_absorption_at_589_nm_per_μm": 0, "efficiency_of_an_ideal_solar_cell_0.5_μm_thick_by_direct_absorption_percent": 0.0}, "structure": {"cell": {"a": 5.099, "c": 37.121}, "sites": [["Cs", "4e", 0, 0, 0.2987], ["Cs", "4e", 0, 0, 0.4322], ["Mn", "2a", 0, 0, 0], ["Mn", "4e", 0, 0, 0.1381], ["Cl", "4c", 0, 0.5, 0], ["Cl", "4e", 0, 0, 0.0686], ["Cl", "4e", 0, 0, 0.2056], ["Cl", "8g", 0, 0.5, 0.1363]], "relaxed_in": "r²SCAN+U+rVV10 (U = 1.7 eV on Mn)", "starting_structure": "a calculated one from the Alexandria database"}, "ground_state": {"method": "r²SCAN+U+rVV10", "program": "dft", "energy_above_hull_meV_per_atom": 2, "magnetic_order": "antiferromagnetic"}, "notes_on_the_results": {"notes": ["Every transition is moved up by 0.80 eV, which makes the least direct gap 5.54 eV, as in HSE06. The band gap in HSE06 is 5.36 eV, and without phonons nothing is absorbed between the two.", "The transition across r²SCAN+U+rVV10's least direct gap is weak: its Kane energy 2|p|²/m is 0.08 eV, as a mean over polarisations (0.00 across c and 0.24 along c). That is summed over the 2 transitions within about 0.03 eV of the lowest. The first transition at that point whose mean Kane energy is 1 eV or more lies 1.00 eV higher.", "The polarisations' onsets lie close together: their spread, from where one reaches 1 per μm to where all do, is 0.05 eV.", "Up to 13 eV, the mean ε₂, smoothed by 0.1 eV, has peaks of 3.1 at 6.8 eV, 3.3 at 8.5 eV and 3.7 at 10.2 eV."]}, "run_times": {"this_property": ["HSE06 single point with band energies (34 atoms, 9 k-points, bands at 6 k-points, spin-polarised): 96 s on 32 vCPUs (AMD EPYC).", "r²SCAN+U+rVV10 single point with independent-particle optics (34 atoms, 48 k-points, 24-point k-mesh for the optics, 351 bands, k·p interpolation between the k-points, spin-polarised): 3.6 min on 16 vCPUs (Intel Xeon).", "r²SCAN+U+rVV10 single point with independent-particle optics (34 atoms, 48 k-points, 1 k-point for the optics, 124 empty bands, spin-polarised): 78 s on 16 vCPUs (AMD EPYC).", "Together these used 2.2 vCPU-hours."]}}